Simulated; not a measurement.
{"formula": "Zr2CoAu", "space_group": "Amm2", "property": "magnetic ground state among collinear orders", "method": {"name": "r²SCAN", "program": "dft", "known_error": "On metals of V to Ni other than oxides and halides in our tests, it told rightly whether a magnet has a net moment or is an antiferromagnet in 82 of 96, made strong magnets' net moments 14% too large on average, and gave moments to 13 of 22 that have no magnetic order. Its competing phases and elements may have used any of our builds. Put on one zero, their energies agreed within 0.13 meV per atom in nine of ten, but about one magnetic run in fifty ended in another state."}, "notes": ["The moments are spins alone, and a site's is that within a sphere whose radius is about 0.4 of its atom's shortest bond.", "A label such as Zr1 counts that element's sites, in the structure's order.", "The values with spin–orbit coupling rest on a further run, with no atom moved and the spins started along c. All the others leave it out.", "r²SCAN puts the magnetic metals Cr, Fe and Co too low in energy beside many of their compounds, so one that has been made can seem unstable, most of all where that element is among its competing phases.", "Plain r²SCAN's moments in the antiferromagnetic metals that we tested were about right where the measured ones are large, but 1 to 2 μB too high where those are about 2 μB or less. Plain r²SCAN also gives moments, small or large, to many metals that have no magnetic order."], "caution": "Some of these results are doubtful; see the notes after them.", "values": {"magnetic_order": "antiferromagnetic", "kind_of_order_is_decided_in_this_method": true, "net_moment_μB_per_formula_unit": 0.0, "site_moments_μB": {"Zr1": [0.14, -0.14], "Co": [1.25, -1.25]}, "with_spin_orbit": {"sizes_of_spin_moments_μB": {"Co": 1.25}}, "without_it_on_the_same_k_points": {"sizes_of_spin_moments_μB": {"Co": 1.26}}, "list_of_orders": [{"order": "the ground state's order (spins opposed in none of the Co–Co pairs at 3.36 Å, all at 4.28 Å and half at 5.44 Å)", "energy_meV_per_magnetic_atom": -23}, {"order": "spins opposed in none of the Co–Co pairs at 3.36 Å, all at 4.28 Å and all at 5.44 Å", "energy_meV_per_magnetic_atom": -15.4}, {"order": "spins opposed in none of the Co–Co pairs at 3.36 Å, all at 4.28 Å and 3/4 at 5.44 Å", "energy_meV_per_magnetic_atom": -15.0}, {"order": "spins opposed in none of the Co–Co pairs at 3.36 Å, none at 4.28 Å and half at 5.44 Å", "energy_meV_per_magnetic_atom": -1.1}, {"order": "parallel spins on Co", "energy_meV_per_magnetic_atom": 0}, {"order": "spins opposed in all of the Co–Co pairs at 3.36 Å, all at 4.28 Å and 1/4 at 5.44 Å", "energy_meV_per_magnetic_atom": 51}]}, "structure": {"cell": {"a": 4.27, "b": 3.362, "c": 10.347}, "sites": [["Zr", "2a", 0, 0, 0], ["Zr", "2b", 0.5, 0, 0.2918], ["Co", "2a", 0, 0, 0.7438], ["Au", "2b", 0.5, 0, 0.5686]], "relaxed_in": "r²SCAN", "starting_structure": "a calculated one from the Alexandria database"}, "ground_state": {"method": "r²SCAN", "program": "dft", "energy_above_hull_meV_per_atom": 66}, "notes_on_the_results": {"notes": ["By their coarse meshes of k-points, the list's energies can be several meV off.", "Spins are parallel out to 3.36 Å, and opposed in all of the Co–Co pairs at 4.27 Å and in half at 5.44 Å. The spins form alternating (100) layers, 4.3 Å apart.", "This is the lowest state found from 11 collinear starts. The list's distances and energies, per Co, are from rougher runs with fewer k-points, on the structure relaxed from parallel spins. With the two compared states relaxed and with the full k-points, this state lies 22 meV per Co below the state whose large Co spins are parallel. The list leaves out further states, from +30 up."]}}